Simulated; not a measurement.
{"material": "amorphous Al₆₉Hf₃₁ oxide", "family": "amorphous high-κ oxides", "design": {"base": "Al", "second": "Hf", "second_percent": 31, "third": null, "third_percent": 0, "fourth": null, "fourth_percent": 0, "nitrogen": 0}, "nominal_atomic_percent": {"Al": 25.99, "Hf": 11.68, "O": 62.34}, "method": "The learned potential PET-MAD-S 1.6 cooled 6 melts of about 100 atoms (starting temperature 3800 to 4300 K) at 83 to 95 K/ps, with its pressure corrected to DFT's, to 45% of their starting temperature, and then to 300 K in a few ps. r²SCAN+rVV10 then relaxed each glass's atoms and volume at 0 K. Springs kept the hot anions from pairing. So fast a quench leaves more disorder than a real glass has, and the composition may really crystallise or unmix. VASP then calculated the cells in r²SCAN+rVV10 at one k-point, without spin. A cell counts as relaxed if no force is over 0.15 eV/Å. A learned potential proposes how the ions follow a strain or a field, and directions in which it slides are pinned. That can leave one cell's modulus a fifth too high. The moduli are Voigt's averages, an upper bound. Neighbours are counted within 1.32 times the cation's usual distance to its three nearest anions, and their means are over the cations. The mean bond length averages each kind of bond's median. The formation energy is from the elements' crystals and molecules, whose runs had their own cutoff and k-meshes, with no correction. The electrons' responses are plain r²SCAN's. The spectrum is of independent electrons on a finer mesh, with the empty bands raised by HSE06's shift. Tauc's line is fitted where α is 30,000 to 200,000 per cm, and no gap is given where it ends well below the cells' lowest transitions. The index is at 633 nm, from ε∞ in a finite field, with that spectrum's dispersion.", "check_against_measurements": {"summary": "Against measurements on dense films and bulk glasses of oxides and oxynitrides, this method's mean error, and its root-mean-square error in a change, were: density 1% low and 5% (45 cases); Young's modulus 18% low and 21% (29 cases); index 1% high and 3% (34 cases); dielectric constant κ 3% low and 37% (76 cases); Tauc gap 13% low and 23% (31 cases, and 1 with no value). Over amorphous materials of all sorts, they were 1% high and 2% for 50 bond lengths, and 1% high and 13% for 53 coordination numbers. No formation energy or thermal conductivity was compared.", "properties": {"density": {"bar": "met", "least_change_taken_as_resolved": "12%"}, "Young's modulus": {"bar": "missed, with an error in a change of 21% (23% among films), against a bar of 11% and 64% for predicting no change", "least_change_taken_as_resolved": "26%"}, "refractive index": {"bar": "missed, with an error in a change of 4.1% among films, against a bar of 3.5% and 19% for predicting no change", "least_change_taken_as_resolved": "7%"}, "dielectric constant κ": {"bar": "missed, with an error in a change of 37% (45% among films), against a bar of 15% and 90% for predicting no change", "least_change_taken_as_resolved": "57%"}, "Tauc gap": {"bar": "missed, with an error in a change of 23%, against a bar of 9% and 39% for predicting no change", "least_change_taken_as_resolved": "26%"}, "mean bond length": {"bar": "missed, with an error in a change of 2.7% among films, against a bar of 2% and 22% for predicting no change", "least_change_taken_as_resolved": "4%"}, "mean coordination number": {"bar": "missed, with an error in a change of 13% (15% among films), against a bar of 10% and 69% for predicting no change", "least_change_taken_as_resolved": "17%"}}}, "density_g_per_cm3": {"mean": 5.582, "standard_error": 0.086, "cells": 6}, "youngs_modulus_gpa": {"mean": 157.352, "standard_error": 9.546, "cells": 6}, "refractive_index": {"mean": 1.84, "standard_error": 0.011, "cells": 4}, "static_dielectric_constant": {"mean": 12.567, "standard_error": 0.42, "cells": 4}, "tauc_gap_ev": {"mean": 5.872, "standard_error": 0.088, "cells": 4}, "mean_coordination": {"mean": 5.15, "standard_error": 0.072, "cells": 6}, "mean_bond_length_angstrom": {"mean": 1.924, "standard_error": 0.007, "cells": 6}, "formation_energy_ev_per_atom": {"mean": -3.387, "standard_error": 0.009, "cells": 6}, "reuss_lower_bound_on_youngs_modulus_gpa": 145.17, "neighbours": {"Al": {"O": {"number": 4.577, "median_distance_angstrom": 1.804}}, "Hf": {"O": {"number": 6.429, "median_distance_angstrom": 2.114}}, "O": {"Al": {"number": 1.909, "median_distance_angstrom": 1.804}, "Hf": {"number": 1.203, "median_distance_angstrom": 2.114}}}, "spectrum": {"note": "Near and below the gap it includes the defect states that so fast a quench leaves.", "photon_energy_ev": [4.9, 5.4, 5.9, 6.4, 6.9, 7.4, 7.9, 8.4, 8.9], "epsilon_2": [0.0, 0.0, 0.032, 0.241, 0.746, 1.593, 2.381, 2.919, 3.019]}, "notes_on_the_results": {"remarks": ["HSE06's highest filled and lowest empty levels at Γ, which may be a defect's, lie 5.58, 5.94, 5.62, 5.75 eV apart in the cells. It puts the six levels on each side of the gap 1.17 eV further apart, on average, than r²SCAN does.", "Tauc's line is fitted to the cells' mean r²SCAN spectrum of independent electrons, raised by that much, where α is 30,000 to 200,000 cm⁻¹. α first reaches 10,000 cm⁻¹ at 6.10 eV and 100,000 cm⁻¹ at 6.85 eV.", "The cells' own indices are 1.820, 1.872, 1.831, 1.837, and those cells' mean density is 5.645 g/cm³."]}, "run_times": ["melt and quench on the learned potential PET-MAD-S 1.6 (with VASP's single points, to correct its pressure), 6 runs (98 to 101 atoms): 2,748 to 7,557 s each on 4 vCPUs (AMD EPYC, Intel Xeon).", "r²SCAN+rVV10 relaxation in VASP, 6 runs (98 to 101 atoms): 226 to 454 s each on 16 vCPUs (AMD EPYC, Intel Xeon).", "r²SCAN response to a field in VASP, 4 runs (98 to 101 atoms): 1,111 to 1,582 s each on 16 vCPUs (AMD EPYC).", "r²SCAN+rVV10 force constants in VASP, 4 runs (98 to 101 atoms): 453 to 739 s each on 16 vCPUs (AMD EPYC, Intel Xeon).", "r²SCAN+rVV10 elastic constants in VASP, 6 runs (98 to 101 atoms): 633 to 1,198 s each on 16 vCPUs (AMD EPYC, Intel Xeon).", "HSE06 levels in VASP, 4 runs (98 to 101 atoms): 102 to 175 s each on 16 vCPUs (AMD EPYC, Intel Xeon).", "r²SCAN optical spectrum in VASP, 4 runs (98 to 101 atoms): 347 to 877 s each on 16 vCPUs (AMD EPYC)."]}